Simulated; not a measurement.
{"formula": "Sc2Ni2Si3", "space_group": "Cmcm", "property": "Bader charges", "method": {"name": "r²SCAN, with Bader's analysis of the density", "program": "our DFT code", "known_error": "In our tests on over 100 crystals, our DFT code's and VASP's mean charges of an element differed by 0.01 e in the median, and by about 0.3 e at most, in perchlorates, where our DFT code's match a calculation with all the electrons."}, "notes": ["Sites are numbered by element in the order of the structure's list, and are given only where an element's atoms differ by 0.05 e or more.", "A Bader charge is not an oxidation state: in a salt it's usually smaller, and in an alloy it also counts how the atoms share the space.", "Our own script averages the atoms' charges, and gives any maximum of the density on a bond between two like atoms of a non-metal or metalloid to those atoms.", "Electrons between the atoms, as in an electride, count as an atom's unless the density has a maximum there."], "structure": {"cell": {"a": 3.865, "b": 16.506, "c": 6.427}, "sites": [["Sc", "4c", 0, 0.051, 0.25], ["Sc", "4c", 0, 0.8429, 0.25], ["Ni", "8f", 0, 0.3038, 0.553], ["Si", "4c", 0, 0.2238, 0.25], ["Si", "8f", 0, 0.4347, 0.0653]], "relaxed_in": "r²SCAN", "starting_structure": "a calculated one from the Alexandria database"}, "values": {"mean_charges_e": {"Sc": 1.54, "Ni": -0.57, "Si": -0.65}, "charges_of_unlike_sites_e": {"Si1": -0.15, "Si2": -0.89}, "mean_basin_volumes_Å3": {"Sc": 10.7, "Ni": 13.7, "Si": 17.9}}, "ground_state": {"method": "r²SCAN", "program": "our DFT code", "energy_above_hull_meV_per_atom": 15, "magnetic_order": "none"}, "run_times": {"this_property": ["Our DFT code, r²SCAN single point with Bader charges (14 atoms, 450 k-points): 19 s on 16 vCPUs (AMD EPYC)."]}}